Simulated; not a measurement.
{"material": "amorphous Mg₀.₈Hf₀.₂O₀.₈₇N₀.₂₂ on Ge", "family": "amorphous insulators on silicon, germanium and other cubic channels", "design": {"channel": "Ge", "host": "Mg", "guest": "Hf", "share": 0.2, "nitrogen": 0.2}, "what": "one periodic stack of amorphous Mg₀.₈Hf₀.₂O₀.₈₇N₀.₂₂ and Ge(001), with two interfaces", "formula": "Hf15Mg60Ge88N20O76", "method": "A stack is periodic, with two abrupt interfaces on Ge(001), and has no native oxide, interlayer, hydrogen or fixed charge. The insulator has just enough extra anions to take the electrons of the faces' cut bonds. The insulator was melted and quenched between the faces by the learned potential PET-MAD, with every mass set to 25 u, under restraints that keep the channel whole, its back bonds free of anions, the anions apart and the film unpolarised. Then r²SCAN relaxed it for up to about eight steps at one k-point, with the channel's inner planes held, and lined up the two sides by the potentials at their atoms. The insulator's edges are medians over 6 cells of the glass alone, which PET-MAD quenched and r²SCAN relaxed. They are from PBE0 with 1/ε∞ of exact exchange, in one snapshot of PET-MAD's zero-point and 300 K vibrations. The channel's edges are HSE06's at r²SCAN's lattice, with the valence edge raised as spin–orbit coupling raises r²SCAN's. The code is our DFT code, but for the channel's lattice and spin–orbit shift and the glass's ε∞, which are VASP's.", "check_against_measurements": {"summary": "This method failed its check, against internal photoemission from one group on 12 channels and photoemission from seven groups on silicon. Between channels, a change in the insulator's conduction edge over the channel's valence edge was 0.68 eV off (root mean square), where 0.5 was allowed and predicting no change gives 0.70. A change of insulator was 0.69 eV off for electrons, against 0.64, and 0.87 for holes, against 0.92. Without silica, both were about twice as far off as predicting no change. Against internal photoemission, the conduction edges of insulators other than silica lay 0.5 eV too low on silicon, on average, and 0.5 eV too high on germanium. Barriers for holes were 0.7 eV too high on average, and Al₂O₃'s and HfO₂'s on silicon 0.9 to 2.3 eV too high. Nine of the alloy channels weren't compared, SiGe among them. The channel's gap, which the barrier for electrons subtracts, is unchecked, as are the density, the permittivity and the bonds.", "properties": {}}, "caveats": ["The potential feels no long-range field, and it sets where the ions near the interface end up, and so the interface's dipole. Melting eight pairs again in r²SCAN moved their mean barriers by up to 0.7 eV, and the standard errors leave that out.", "A stack has a gap if r²SCAN gives it over 0.3 eV at its one k-point. The others are averaged in, and the mean is unsound if they are the majority.", "By our own rule, a cell is partly crystallised if its cations' strongest Bragg peak is over half a perfect crystal's. Glassy ones have 0.15 to 0.4 of it, and some lie between.", "The hybrid's gaps of these glasses can miss those of real films by about 2 eV either way. Silica's is 9.9 eV against a measured 8.9 (Afanas'ev and Stesmans, 2000)."], "this_stack": {"electron_barrier_ev": 2.316, "hole_barrier_ev": 1.305, "r2scan_gap_at_one_k_point_ev": 0.201}, "mean_of_all_stacks": {"electron_barrier_ev": 1.945, "hole_barrier_ev": 1.674, "percent_with_a_gap": 50.0}, "partly_crystallised": false, "strongest_bragg_peak_of_the_cations": 0.257, "mean_atom_of_the_channel_faces": {"bonds_to_insulator_anions": 1.938, "bonds_to_insulator_cations": 0.438, "bonds_along_the_face": 0.0, "share_with_under_four_bonds": 0.062}, "largest_force_left_ev_angstrom": 0.039, "quench_ps": 14.4, "structure_from_learned_potential": {"lattice_angstrom": [[11.361, 0.0, 0.0], [0.0, 11.361, 0.0], [0.0, 0.0, 32.92]], "sites_fractional": [["Ge", 0.0237, 0.0247, 0.4376], ["Ge", 0.2248, 0.2341, 0.4261], ["Ge", 0.0262, 0.5227, 0.4309], ["Ge", 0.2521, 0.7283, 0.4342], ["Ge", 0.5141, 0.0079, 0.43], ["Ge", 0.7237, 0.2262, 0.4322], ["Ge", 0.5331, 0.5157, 0.4247], ["Ge", 0.7369, 0.7358, 0.4468], ["Ge", 0.1235, 0.3811, 0.3851], ["Ge", 0.3785, 0.1263, 0.3868], ["Ge", 0.1282, 0.8751, 0.3938], ["Ge", 0.3819, 0.6228, 0.3859], ["Ge", 0.6325, 0.3676, 0.3844], ["Ge", 0.8779, 0.1227, 0.3915], ["Ge", 0.6327, 0.8607, 0.3922], ["Ge", 0.8684, 0.6361, 0.3941], ["Ge", 0.9962, 0.2495, 0.3458], ["Ge", 0.2505, 0.998, 0.3468], ["Ge", 0.0007, 0.7508, 0.3484], ["Ge", 0.2532, 0.5007, 0.3439], ["Ge", 0.4986, 0.2504, 0.3437], ["Ge", 0.7499, 0.9965, 0.348], ["Ge", 0.5029, 0.7544, 0.3451], ["Ge", 0.7579, 0.503, 0.3463], ["Ge", 0.125, 0.125, 0.302], ["Ge", 0.375, 0.375, 0.302], ["Ge", 0.125, 0.625, 0.302], ["Ge", 0.375, 0.875, 0.302], ["Ge", 0.625, 0.125, 0.302], ["Ge", 0.875, 0.375, 0.302], ["Ge", 0.625, 0.625, 0.302], ["Ge", 0.875, 0.875, 0.302], ["Ge", 0.0, 0.0, 0.2588], ["Ge", 0.25, 0.25, 0.2588], ["Ge", 0.0, 0.5, 0.2588], ["Ge", 0.25, 0.75, 0.2588], ["Ge", 0.5, 0.0, 0.2588], ["Ge", 0.75, 0.25, 0.2588], ["Ge", 0.5, 0.5, 0.2588], ["Ge", 0.75, 0.75, 0.2588], ["Ge", 0.125, 0.375, 0.2157], ["Ge", 0.375, 0.125, 0.2157], ["Ge", 0.125, 0.875, 0.2157], ["Ge", 0.375, 0.625, 0.2157], ["Ge", 0.625, 0.375, 0.2157], ["Ge", 0.875, 0.125, 0.2157], ["Ge", 0.625, 0.875, 0.2157], ["Ge", 0.875, 0.625, 0.2157], ["Ge", 0.0, 0.25, 0.1726], ["Ge", 0.25, 0.0, 0.1726], ["Ge", 0.0, 0.75, 0.1726], ["Ge", 0.25, 0.5, 0.1726], ["Ge", 0.5, 0.25, 0.1726], ["Ge", 0.75, 0.0, 0.1726], ["Ge", 0.5, 0.75, 0.1726], ["Ge", 0.75, 0.5, 0.1726], ["Ge", 0.125, 0.125, 0.1294], ["Ge", 0.375, 0.375, 0.1294], ["Ge", 0.125, 0.625, 0.1294], ["Ge", 0.375, 0.875, 0.1294], ["Ge", 0.625, 0.125, 0.1294], ["Ge", 0.875, 0.375, 0.1294], ["Ge", 0.625, 0.625, 0.1294], ["Ge", 0.875, 0.875, 0.1294], ["Ge", 0.0046, 0.0013, 0.0874], ["Ge", 0.247, 0.2527, 0.0861], ["Ge", 0.0063, 0.4979, 0.0828], ["Ge", 0.2509, 0.7503, 0.0855], ["Ge", 0.4975, 0.0036, 0.0854], ["Ge", 0.7582, 0.2458, 0.0856], ["Ge", 0.5049, 0.4938, 0.0859], ["Ge", 0.7523, 0.7486, 0.0862], ["Ge", 0.1382, 0.3758, 0.037], ["Ge", 0.3794, 0.1393, 0.0434], ["Ge", 0.1288, 0.8823, 0.0437], ["Ge", 0.3761, 0.6212, 0.0445], ["Ge", 0.6366, 0.3683, 0.0426], ["Ge", 0.8947, 0.1315, 0.0426], ["Ge", 0.6256, 0.8773, 0.0446], ["Ge", 0.8851, 0.6326, 0.0417], ["Ge", 0.0302, 0.2341, 0.99], ["Ge", 0.2444, 0.023, 0.0019], ["Ge", 0.9836, 0.7875, 0.9998], ["Ge", 0.2947, 0.477, 0.9956], ["Ge", 0.4903, 0.2749, 0.9971], ["Ge", 0.7718, 0.99, 0.0077], ["Ge", 0.5212, 0.7278, 0.0036], ["Ge", 0.7472, 0.5141, 0.0027], ["O", 0.4726, 0.1725, 0.8434], ["O", 0.2435, 0.0648, 0.5365], ["Mg", 0.2918, 0.7098, 0.7229], ["Mg", 0.4408, 0.4011, 0.7156], ["N", 0.0814, 0.679, 0.5629], ["N", 0.5408, 0.48, 0.8885], ["Mg", 0.2836, 0.2592, 0.8446], ["O", 0.3061, 0.8947, 0.83], ["O", 0.5225, 0.9379, 0.8935], ["Hf", 0.1894, 0.7343, 0.8436], ["O", 0.4159, 0.967, 0.4701], ["O", 0.3089, 0.2964, 0.9027], ["O", 0.0531, 0.7808, 0.953], ["O", 0.9801, 0.6981, 0.731], ["O", 0.6725, 0.717, 0.6781], ["O", 0.1223, 0.4497, 0.617], ["O", 0.2429, 0.5704, 0.8632], ["Hf", 0.241, 0.4958, 0.6661], ["O", 0.0052, 0.9868, 0.5723], ["O", 0.0799, 0.4263, 0.6927], ["Hf", 0.7006, 0.9054, 0.7723], ["Mg", 0.7442, 0.7447, 0.6221], ["Mg", 0.9827, 0.8109, 0.5931], ["O", 0.0576, 0.9405, 0.7939], ["N", 0.475, 0.254, 0.7487], ["Mg", 0.2534, 0.2041, 0.6418], ["Mg", 0.7963, 0.2525, 0.8478], ["O", 0.0751, 0.1985, 0.6364], ["Mg", 0.6418, 0.0743, 0.8401], ["N", 0.641, 0.4601, 0.7978], ["O", 0.7662, 0.9303, 0.8344], ["O", 0.684, 0.2422, 0.5673], ["Mg", 0.8942, 0.3559, 0.5096], ["O", 0.2573, 0.4779, 0.5237], ["Mg", 0.8759, 0.9381, 0.5326], ["Mg", 0.8033, 0.0284, 0.6955], ["Mg", 0.661, 0.4662, 0.4975], ["O", 0.0317, 0.6595, 0.821], ["O", 0.7242, 0.0192, 0.5418], ["O", 0.2004, 0.0808, 0.8779], ["Mg", 0.1416, 0.6557, 0.9281], ["Mg", 0.0524, 0.1858, 0.8811], ["N", 0.4748, 0.7506, 0.7395], ["Mg", 0.4051, 0.3679, 0.5168], ["O", 0.5162, 0.1422, 0.6193], ["Mg", 0.0406, 0.0125, 0.7374], ["O", 0.556, 0.9338, 0.8101], ["Mg", 0.9996, 0.5116, 0.7391], ["Mg", 0.2514, 0.9643, 0.6734], ["O", 0.7146, 0.1483, 0.8873], ["O", 0.726, 0.7313, 0.7621], ["O", 0.2847, 0.2856, 0.4735], ["Mg", 0.4735, 0.3143, 0.6269], ["O", 0.8043, 0.4907, 0.5345], ["Hf", 0.6416, 0.1614, 0.5124], ["N", 0.6299, 0.6138, 0.4559], ["Mg", 0.0238, 0.3153, 0.5965], ["N", 0.6324, 0.977, 0.7193], ["N", 0.2479, 0.6978, 0.7853], ["Mg", 0.4684, 0.3337, 0.9139], ["O", 0.0078, 0.1867, 0.7429], ["O", 0.239, 0.7853, 0.9027], ["O", 0.4687, 0.1958, 0.5162], ["Mg", 0.261, 0.4483, 0.581], ["O", 0.3087, 0.9827, 0.9547], ["O", 0.5543, 0.4617, 0.5473], ["O", 0.6311, 0.8922, 0.6155], ["O", 0.6295, 0.616, 0.9881], ["Mg", 0.6293, 0.8141, 0.8571], ["N", 0.8702, 0.4022, 0.6155], ["Mg", 0.7807, 0.2888, 0.6616], ["Mg", 0.3157, 0.1767, 0.7446], ["O", 0.9676, 0.2605, 0.9393], ["O", 0.0883, 0.4364, 0.7826], ["O", 0.3154, 0.5212, 0.723], ["N", 0.839, 0.4982, 0.7014], ["Hf", 0.524, 0.3072, 0.8037], ["O", 0.2975, 0.0456, 0.6178], ["Mg", 0.4356, 0.9104, 0.6089], ["Hf", 0.6864, 0.5202, 0.8557], ["O", 0.6636, 0.591, 0.6076], ["Mg", 0.3973, 0.8613, 0.5225], ["Mg", 0.6112, 0.1524, 0.7348], ["O", 0.0107, 0.4422, 0.4763], ["N", 0.1405, 0.1231, 0.4543], ["O", 0.1656, 0.8707, 0.7193], ["O", 0.307, 0.8301, 0.5749], ["Mg", 0.0798, 0.7716, 0.7713], ["Mg", 0.0795, 0.2462, 0.6949], ["Mg", 0.0568, 0.4932, 0.8392], ["Mg", 0.5978, 0.0728, 0.9254], ["N", 0.1683, 0.6602, 0.6688], ["O", 0.52, 0.7342, 0.5395], ["O", 0.5175, 0.6765, 0.8234], ["Hf", 0.0433, 0.7886, 0.6801], ["O", 0.5801, 0.5046, 0.7189], ["Mg", 0.8434, 0.1195, 0.9261], ["O", 0.9677, 0.9957, 0.4869], ["Mg", 0.2496, 0.5108, 0.7797], ["Mg", 0.0725, 0.1043, 0.5219], ["N", 0.3434, 0.5744, 0.6144], ["N", 0.9413, 0.163, 0.8274], ["Mg", 0.5263, 0.5584, 0.9428], ["Mg", 0.203, 0.4317, 0.9005], ["O", 0.3198, 0.7264, 0.4843], ["Hf", 0.3875, 0.1312, 0.5712], ["Hf", 0.7091, 0.4228, 0.5857], ["Hf", 0.216, 0.7053, 0.6063], ["O", 0.7249, 0.0623, 0.964], ["Mg", 0.1066, 0.9162, 0.9121], ["O", 0.2159, 0.5219, 0.9523], ["O", 0.8434, 0.9988, 0.7573], ["Hf", 0.9356, 0.9839, 0.8393], ["O", 0.8228, 0.789, 0.5624], ["Mg", 0.4043, 0.7981, 0.7942], ["N", 0.4301, 0.4124, 0.9745], ["N", 0.9145, 0.7015, 0.6436], ["O", 0.0328, 0.8381, 0.8653], ["Mg", 0.4145, 0.5442, 0.8493], ["Mg", 0.1821, 0.6292, 0.5135], ["O", 0.6292, 0.3767, 0.6415], ["Hf", 0.9594, 0.5167, 0.6518], ["O", 0.225, 0.1269, 0.698], ["Mg", 0.8516, 0.1711, 0.7686], ["Mg", 0.3208, 0.1087, 0.4857], ["N", 0.798, 0.115, 0.641], ["O", 0.0299, 0.2719, 0.5367], ["O", 0.8675, 0.8838, 0.9856], ["O", 0.1281, 0.8656, 0.6293], ["Mg", 0.6371, 0.8581, 0.5535], ["Hf", 0.5832, 0.6259, 0.7658], ["Mg", 0.9109, 0.4314, 0.9181], ["O", 0.8206, 0.4123, 0.867], ["Mg", 0.3852, 0.852, 0.9239], ["O", 0.4658, 0.7264, 0.953], ["O", 0.6871, 0.1964, 0.8], ["Mg", 0.0734, 0.2614, 0.7948], ["O", 0.4945, 0.9797, 0.5561], ["Mg", 0.193, 0.0197, 0.8205], ["Mg", 0.9017, 0.6282, 0.5511], ["N", 0.7412, 0.2942, 0.4828], ["O", 0.0176, 0.5568, 0.8979], ["Mg", 0.721, 0.407, 0.7394], ["O", 0.968, 0.0339, 0.8994], ["O", 0.7504, 0.6836, 0.8653], ["O", 0.2292, 0.1715, 0.7953], ["N", 0.3405, 0.2934, 0.5836], ["Mg", 0.1482, 0.3599, 0.5029], ["Mg", 0.6591, 0.5389, 0.6667], ["O", 0.9622, 0.9605, 0.6832], ["O", 0.4745, 0.463, 0.4715], ["O", 0.1155, 0.3361, 0.8588], ["O", 0.7904, 0.4646, 0.9561], ["O", 0.3494, 0.3407, 0.6685], ["Hf", 0.6711, 0.076, 0.6031], ["Mg", 0.5026, 0.6027, 0.5821], ["Mg", 0.4261, 0.0018, 0.8478], ["Mg", 0.9697, 0.0613, 0.6307], ["Mg", 0.1848, 0.9606, 0.5817], ["Hf", 0.5482, 0.8376, 0.6926], ["O", 0.3723, 0.4061, 0.8136], ["O", 0.3972, 0.8667, 0.6642], ["O", 0.7534, 0.2415, 0.7205], ["O", 0.1349, 0.6275, 0.4518], ["Mg", 0.2845, 0.1409, 0.9261], ["O", 0.4971, 0.1936, 0.9495], ["Mg", 0.8185, 0.6785, 0.7104], ["N", 0.6273, 0.1053, 0.4507], ["Mg", 0.4766, 0.6323, 0.4948], ["Mg", 0.9279, 0.694, 0.8686], ["O", 0.1521, 0.135, 0.9742]]}, "structure_after_r2scan": {"lattice_angstrom": [[11.361, 0.0, 0.0], [0.0, 11.361, 0.0], [0.0, 0.0, 32.92]], "sites_fractional": [["Ge", 0.016, 0.0233, 0.4376], ["Ge", 0.2186, 0.2324, 0.4271], ["Ge", 0.0206, 0.5193, 0.4307], ["Ge", 0.2466, 0.7229, 0.4348], ["Ge", 0.5083, 0.0065, 0.4305], ["Ge", 0.7158, 0.2234, 0.4334], ["Ge", 0.526, 0.5119, 0.4253], ["Ge", 0.7269, 0.7304, 0.4498], ["Ge", 0.1209, 0.3794, 0.3845], ["Ge", 0.3736, 0.1256, 0.3865], ["Ge", 0.1242, 0.8725, 0.3944], ["Ge", 0.3784, 0.6219, 0.3861], ["Ge", 0.6289, 0.3661, 0.3847], ["Ge", 0.8713, 0.1226, 0.3914], ["Ge", 0.6299, 0.8595, 0.3919], ["Ge", 0.8633, 0.6352, 0.3935], ["Ge", 0.9934, 0.2466, 0.3459], ["Ge", 0.247, 0.9954, 0.3471], ["Ge", 0.999, 0.7482, 0.3484], ["Ge", 0.2516, 0.4997, 0.344], ["Ge", 0.497, 0.2487, 0.3439], ["Ge", 0.7469, 0.9951, 0.3478], ["Ge", 0.5012, 0.7529, 0.3454], ["Ge", 0.7555, 0.5009, 0.3465], ["Ge", 0.125, 0.125, 0.302], ["Ge", 0.375, 0.375, 0.302], ["Ge", 0.125, 0.625, 0.302], ["Ge", 0.375, 0.875, 0.302], ["Ge", 0.625, 0.125, 0.302], ["Ge", 0.875, 0.375, 0.302], ["Ge", 0.625, 0.625, 0.302], ["Ge", 0.875, 0.875, 0.302], ["Ge", 0.0, 0.0, 0.2588], ["Ge", 0.25, 0.25, 0.2588], ["Ge", 0.0, 0.5, 0.2588], ["Ge", 0.25, 0.75, 0.2588], ["Ge", 0.5, 0.0, 0.2588], ["Ge", 0.75, 0.25, 0.2588], ["Ge", 0.5, 0.5, 0.2588], ["Ge", 0.75, 0.75, 0.2588], ["Ge", 0.125, 0.375, 0.2157], ["Ge", 0.375, 0.125, 0.2157], ["Ge", 0.125, 0.875, 0.2157], ["Ge", 0.375, 0.625, 0.2157], ["Ge", 0.625, 0.375, 0.2157], ["Ge", 0.875, 0.125, 0.2157], ["Ge", 0.625, 0.875, 0.2157], ["Ge", 0.875, 0.625, 0.2157], ["Ge", 0.0, 0.25, 0.1726], ["Ge", 0.25, 0.0, 0.1726], ["Ge", 0.0, 0.75, 0.1726], ["Ge", 0.25, 0.5, 0.1726], ["Ge", 0.5, 0.25, 0.1726], ["Ge", 0.75, 0.0, 0.1726], ["Ge", 0.5, 0.75, 0.1726], ["Ge", 0.75, 0.5, 0.1726], ["Ge", 0.125, 0.125, 0.1294], ["Ge", 0.375, 0.375, 0.1294], ["Ge", 0.125, 0.625, 0.1294], ["Ge", 0.375, 0.875, 0.1294], ["Ge", 0.625, 0.125, 0.1294], ["Ge", 0.875, 0.375, 0.1294], ["Ge", 0.625, 0.625, 0.1294], ["Ge", 0.875, 0.875, 0.1294], ["Ge", 0.0019, 0.0033, 0.0872], ["Ge", 0.2442, 0.2533, 0.0863], ["Ge", 0.0024, 0.4997, 0.0835], ["Ge", 0.2487, 0.752, 0.0862], ["Ge", 0.4953, 0.0043, 0.0859], ["Ge", 0.7539, 0.2494, 0.0859], ["Ge", 0.5003, 0.4966, 0.0864], ["Ge", 0.75, 0.7502, 0.0864], ["Ge", 0.1285, 0.374, 0.0374], ["Ge", 0.3763, 0.1398, 0.0435], ["Ge", 0.1251, 0.8811, 0.0436], ["Ge", 0.3687, 0.6203, 0.0448], ["Ge", 0.6286, 0.3712, 0.0433], ["Ge", 0.8841, 0.1294, 0.0424], ["Ge", 0.619, 0.8749, 0.0444], ["Ge", 0.8799, 0.6328, 0.0418], ["Ge", 0.0186, 0.2306, 0.9905], ["Ge", 0.2397, 0.0244, 0.0029], ["Ge", 0.9786, 0.7872, 0.0001], ["Ge", 0.2814, 0.4777, 0.9967], ["Ge", 0.4821, 0.2798, 0.9978], ["Ge", 0.7633, 0.9867, 0.0077], ["Ge", 0.5141, 0.7246, 0.0039], ["Ge", 0.7391, 0.5154, 0.004], ["O", 0.4536, 0.1744, 0.8454], ["O", 0.2329, 0.06, 0.5361], ["Mg", 0.2845, 0.7095, 0.7224], ["Mg", 0.431, 0.3979, 0.7145], ["N", 0.0707, 0.6775, 0.5624], ["N", 0.5239, 0.4794, 0.8891], ["Mg", 0.2707, 0.2617, 0.8448], ["O", 0.2914, 0.8949, 0.8297], ["O", 0.508, 0.9371, 0.894], ["Hf", 0.1765, 0.7325, 0.8426], ["O", 0.4086, 0.9622, 0.4694], ["O", 0.2957, 0.2919, 0.9045], ["O", 0.044, 0.781, 0.9528], ["O", 0.9724, 0.6966, 0.7308], ["O", 0.6636, 0.714, 0.6786], ["O", 0.111, 0.4465, 0.6171], ["O", 0.2285, 0.5704, 0.8657], ["Hf", 0.2294, 0.4948, 0.6662], ["O", 0.9955, 0.9865, 0.572], ["O", 0.069, 0.4286, 0.6933], ["Hf", 0.6807, 0.9, 0.7731], ["Mg", 0.735, 0.7409, 0.6227], ["Mg", 0.9725, 0.8076, 0.5931], ["O", 0.0487, 0.9461, 0.7908], ["N", 0.4604, 0.2522, 0.7488], ["Mg", 0.2387, 0.1994, 0.6426], ["Mg", 0.7774, 0.2518, 0.8471], ["O", 0.0618, 0.1975, 0.637], ["Mg", 0.6273, 0.0702, 0.8406], ["N", 0.6266, 0.4561, 0.7983], ["O", 0.7461, 0.9261, 0.8359], ["O", 0.6725, 0.2408, 0.5673], ["Mg", 0.8864, 0.3536, 0.5097], ["O", 0.2496, 0.4776, 0.5233], ["Mg", 0.8676, 0.9368, 0.5329], ["Mg", 0.7961, 0.0244, 0.6977], ["Mg", 0.6545, 0.4602, 0.4978], ["O", 0.0218, 0.6563, 0.8198], ["O", 0.716, 0.0162, 0.5424], ["O", 0.1787, 0.0754, 0.879], ["Mg", 0.1299, 0.6552, 0.9264], ["Mg", 0.0332, 0.1833, 0.8792], ["N", 0.4674, 0.7514, 0.7396], ["Mg", 0.3972, 0.3622, 0.5179], ["O", 0.5059, 0.138, 0.6194], ["Mg", 0.0592, 0.0217, 0.7333], ["O", 0.5362, 0.9341, 0.8098], ["Mg", 0.9886, 0.5136, 0.7402], ["Mg", 0.2432, 0.9581, 0.6722], ["O", 0.697, 0.1483, 0.8875], ["O", 0.7151, 0.7265, 0.7633], ["O", 0.2757, 0.2811, 0.4748], ["Mg", 0.4607, 0.3095, 0.627], ["O", 0.7963, 0.4874, 0.535], ["Hf", 0.6322, 0.157, 0.5139], ["N", 0.6209, 0.6085, 0.4566], ["Mg", 0.0111, 0.314, 0.5967], ["N", 0.6234, 0.9734, 0.7192], ["N", 0.2405, 0.6948, 0.7856], ["Mg", 0.4584, 0.326, 0.9119], ["O", 0.9944, 0.1871, 0.742], ["O", 0.2236, 0.7897, 0.902], ["O", 0.46, 0.19, 0.5158], ["Mg", 0.251, 0.4452, 0.5809], ["O", 0.3069, 0.988, 0.9562], ["O", 0.5417, 0.4669, 0.5453], ["O", 0.6206, 0.8876, 0.6157], ["O", 0.6202, 0.6135, 0.9872], ["Mg", 0.6164, 0.8117, 0.8584], ["N", 0.8576, 0.3985, 0.6166], ["Mg", 0.7666, 0.2827, 0.6619], ["Mg", 0.2997, 0.1783, 0.7447], ["O", 0.9573, 0.2556, 0.9406], ["O", 0.0787, 0.434, 0.7828], ["O", 0.3068, 0.5185, 0.7227], ["N", 0.8275, 0.4974, 0.7021], ["Hf", 0.5091, 0.3047, 0.8037], ["O", 0.2849, 0.0439, 0.6181], ["Mg", 0.4281, 0.9041, 0.6081], ["Hf", 0.6692, 0.5192, 0.8561], ["O", 0.6548, 0.5874, 0.6081], ["Mg", 0.3897, 0.855, 0.5225], ["Mg", 0.5983, 0.149, 0.7358], ["O", 0.0034, 0.4377, 0.4757], ["N", 0.133, 0.1208, 0.4533], ["O", 0.162, 0.8662, 0.7186], ["O", 0.2977, 0.827, 0.5748], ["Mg", 0.0743, 0.7768, 0.7694], ["Mg", 0.0612, 0.2518, 0.6944], ["Mg", 0.0509, 0.4929, 0.8394], ["Mg", 0.5842, 0.0708, 0.9259], ["N", 0.1625, 0.661, 0.6685], ["O", 0.5107, 0.7305, 0.5401], ["O", 0.5073, 0.6749, 0.8238], ["Hf", 0.0335, 0.787, 0.68], ["O", 0.5692, 0.5023, 0.7191], ["Mg", 0.8281, 0.116, 0.9246], ["O", 0.9587, 0.9949, 0.4867], ["Mg", 0.2398, 0.5081, 0.7784], ["Mg", 0.0622, 0.1013, 0.5237], ["N", 0.333, 0.5718, 0.6142], ["N", 0.9243, 0.1651, 0.8267], ["Mg", 0.5079, 0.5558, 0.9435], ["Mg", 0.1917, 0.4281, 0.9022], ["O", 0.3114, 0.7218, 0.4848], ["Hf", 0.3768, 0.127, 0.5714], ["Hf", 0.6996, 0.4204, 0.5865], ["Hf", 0.2062, 0.7021, 0.6062], ["O", 0.7146, 0.0532, 0.9633], ["Mg", 0.0854, 0.9172, 0.9084], ["O", 0.2009, 0.5222, 0.9537], ["O", 0.8244, 0.9956, 0.7636], ["Hf", 0.9168, 0.9832, 0.8337], ["O", 0.8133, 0.7871, 0.5621], ["Mg", 0.3944, 0.7998, 0.7944], ["N", 0.4165, 0.4139, 0.9762], ["N", 0.9051, 0.6993, 0.6436], ["O", 0.0159, 0.8393, 0.8615], ["Mg", 0.3988, 0.5449, 0.8492], ["Mg", 0.1715, 0.6275, 0.5137], ["O", 0.6166, 0.3736, 0.6414], ["Hf", 0.946, 0.5148, 0.6526], ["O", 0.2049, 0.1174, 0.7001], ["Mg", 0.8394, 0.1692, 0.7683], ["Mg", 0.3143, 0.1042, 0.4861], ["N", 0.7868, 0.1091, 0.6418], ["O", 0.0212, 0.27, 0.537], ["O", 0.8603, 0.8806, 0.9872], ["O", 0.1157, 0.864, 0.6287], ["Mg", 0.6287, 0.8537, 0.5537], ["Hf", 0.571, 0.6232, 0.7657], ["Mg", 0.8983, 0.4315, 0.9175], ["O", 0.7995, 0.409, 0.869], ["Mg", 0.3708, 0.8524, 0.9241], ["O", 0.4518, 0.7268, 0.9545], ["O", 0.6675, 0.1936, 0.8004], ["Mg", 0.0584, 0.2604, 0.7941], ["O", 0.4854, 0.9763, 0.5555], ["Mg", 0.1784, 0.0196, 0.8211], ["Mg", 0.8925, 0.6263, 0.5511], ["N", 0.7334, 0.2908, 0.4836], ["O", 0.002, 0.5583, 0.8975], ["Mg", 0.7095, 0.4046, 0.7398], ["O", 0.948, 0.0316, 0.8961], ["O", 0.7366, 0.6804, 0.8663], ["O", 0.2144, 0.1717, 0.7958], ["N", 0.3321, 0.2905, 0.5821], ["Mg", 0.1408, 0.3577, 0.5037], ["Mg", 0.6507, 0.5359, 0.6675], ["O", 0.9564, 0.9602, 0.685], ["O", 0.4656, 0.4531, 0.4704], ["O", 0.1026, 0.335, 0.8603], ["O", 0.7884, 0.4575, 0.9596], ["O", 0.3344, 0.3343, 0.6686], ["Hf", 0.6609, 0.0708, 0.604], ["Mg", 0.4932, 0.6008, 0.5837], ["Mg", 0.4115, 0.0014, 0.848], ["Mg", 0.9598, 0.058, 0.6314], ["Mg", 0.1752, 0.9563, 0.5815], ["Hf", 0.5396, 0.8349, 0.6918], ["O", 0.3568, 0.4054, 0.8144], ["O", 0.3884, 0.863, 0.6634], ["O", 0.7404, 0.2383, 0.721], ["O", 0.127, 0.6249, 0.4514], ["Mg", 0.26, 0.138, 0.926], ["O", 0.5, 0.2004, 0.9515], ["Mg", 0.8085, 0.678, 0.7115], ["N", 0.6216, 0.1014, 0.4511], ["Mg", 0.4661, 0.615, 0.4993], ["Mg", 0.9134, 0.6931, 0.8661], ["O", 0.1412, 0.1322, 0.9763]]}, "definitions": "The barrier for holes is the channel's valence edge less the insulator's, and that for electrons is the insulator's conduction edge less the channel's. By our own rule, the glass's valence edge passes over one filled level for every 20 anions, which in oxides usually puts it 0.2 to 0.7 eV under the highest, and with nitrogen can put it further. Its conduction edge passes over up to as many empty levels that are spread over fewer than ten atoms.", "run_times": ["r²SCAN and HSE06 on the channel's crystal in our DFT code (8 atoms): 44 s on 16 vCPUs (Intel Xeon).", "melt, quench and vibrations of the glass with PET-MAD, 6 runs (125 atoms): 2,542 to 2,784 s each on 4 vCPUs (AMD EPYC).", "r²SCAN relaxation of the glass in our DFT code, 6 runs (125 atoms): 129 to 485 s each on 16 vCPUs (AMD EPYC).", "levels of the glass in our DFT code, once with HSE06 and twice with dielectric-dependent PBE0, 6 runs (125 atoms): 447 to 777 s each on 16 vCPUs (AMD EPYC, Intel Xeon).", "melt and quench of the insulator on the channel with PET-MAD, 10 runs (259 atoms): 1,091 to 1,619 s each on 16 vCPUs (AMD EPYC).", "r²SCAN relaxation of the stack in our DFT code, 10 runs (259 atoms): 233 to 690 s each on 16 vCPUs (AMD EPYC, Intel Xeon)."]}